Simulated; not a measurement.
{"formula": "Mg5AgAu2In2", "space_group": "P4/mbm", "property": "Bader charges", "method": {"name": "r²SCAN, with Bader's analysis of the density", "program": "our DFT code", "known_error": "In our tests on over 100 crystals, our DFT code's and VASP's mean charges of an element differed by 0.01 e in the median, and by about 0.3 e at most, in perchlorates, where our DFT code's match a calculation with all the electrons."}, "notes": ["Sites are numbered by element in the order of the structure's list, and are given only where an element's atoms differ by 0.05 e or more.", "A Bader charge is not an oxidation state: in a salt it's usually smaller, and in an alloy it also counts how the atoms share the space.", "Our own script averages the atoms' charges, and gives any maximum of the density on a bond between two like atoms of a non-metal or metalloid to those atoms.", "Electrons between the atoms, as in an electride, count as an atom's unless the density has a maximum there.", "The values leave out spin–orbit coupling."], "caution": "The crystal's structure or ground state is in some doubt; see the notes after the results.", "structure": {"cell": {"a": 11.476, "c": 3.174}, "sites": [["Mg", "2c", 0, 0.5, 0.5], ["Mg", "8j", 0.0341, 0.2017, 0.5], ["Ag", "2a", 0, 0, 0], ["Au", "4g", 0.3651, 0.8651, 0], ["In", "4g", 0.1864, 0.6864, 0]], "relaxed_in": "r²SCAN", "starting_structure": "a calculated one from the Alexandria database"}, "values": {"mean_charges_e": {"Mg": 1.51, "Ag": -2.29, "Au": -2.14, "In": -0.49}, "charges_of_unlike_sites_e": {"Mg1": 1.57, "Mg2": 1.5}, "mean_basin_volumes_Å3": {"Mg": 7.2, "Ag": 38.8, "Au": 35.1, "In": 32.0}}, "ground_state": {"method": "r²SCAN", "program": "our DFT code", "energy_above_hull_meV_per_atom": 76, "magnetic_order": "none"}, "notes_on_the_results": {"notes": ["The remaining notes are on the crystal's structure and ground state.", "The crystal's relaxation moved far from the starting structure."]}, "run_times": {"this_property": ["Our DFT code, r²SCAN single point with Bader charges (20 atoms, 256 k-points): 27 s on 16 vCPUs (Intel Xeon)."]}}